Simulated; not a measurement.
{"formula": "Cs2ScU3O12", "space_group": "R-3m", "property": "orbital make-up of the electronic states", "method": {"name": "r²SCAN, with Löwdin's projections of the states", "program": "our DFT code", "known_error": "In our tests on 61 crystals, our DFT code and VASP agreed within 0.05 eV on a centre and 1 point on a share nine times in ten, but another choice of orbitals often changes a share by 10 to 60% of itself, and typically moves a centre by 0.1 eV, or by 0.3 for an early metal's d and 0.7 for a metal's p."}, "notes": ["Our DFT code projects the states on free atoms' orbitals, made orthogonal by Löwdin's method, and our own script averages over energy, so counts and shares are approximate.", "A shell's centre is the mean energy of the middle 80% of its filled states, over all its element's atoms, and its marks are the means around their 10% and 90% points. Its count includes its share of the bonds, so a formally empty shell has one too.", "What a shell has below the lowest energy that is counted, as in the 2s bands of N, O and F, is left out, so its count can be short.", "Energies are from the Fermi level, and states are counted down to −12 eV, or −17 for Cs 5p. A shell may have gaps between its marks, so its centre is a mean and needn't be a level. Weight in a distant band can pull a mark far out, and the centre too.", "In reality the 5f states of U are much changed by spin–orbit coupling and by correlation, which are left out, so their figures are only a rough guide.", "Densities of states are of both spins, and are converged to about 5%, except beside narrow peaks and in dips. Those at the Fermi level are averaged over about 0.1 eV, so beside a steep edge they take in its tail.", "The empty d shell of Cs isn't projected on, though those of Ca, Sr and Ba are. So the other atoms' figures take in part of that weight, and can read up to about a fifth higher than they would beside one of those three.", "The rest of the states lies in shells that aren't named, such as most elements' outer s, or in no orbital, as between the atoms. Most metals' empty p shells aren't projected on, so their neighbours' counts and shares take in part of that weight.", "The d shells of Sc and U are wide enough to take in part of the neighbours' states, so their weight in the filled states and at the Fermi level can be too high.", "These states are calculated without spin–orbit coupling, which would split Cs 5p."], "caution": "The crystal's structure or ground state is in some doubt; see the notes after the results.", "values": {"filled_shells": {"Cs 5p": {"electrons_per_atom": 5.9, "centre_eV": -6.72, "lower_mark_eV": -6.8, "upper_mark_eV": -6.6}, "Sc 3d": {"electrons_per_atom": 1.1, "centre_eV": -2.79, "lower_mark_eV": -3.9, "upper_mark_eV": -1.0}, "U 6d": {"electrons_per_atom": 1.7, "centre_eV": -3.13, "lower_mark_eV": -4.0, "upper_mark_eV": -1.9}, "U 5f": {"electrons_per_atom": 2.5, "centre_eV": -1.85, "lower_mark_eV": -2.9, "upper_mark_eV": -0.5}, "O 2p": {"electrons_per_atom": 4.6, "centre_eV": -2.04, "lower_mark_eV": -3.7, "upper_mark_eV": -0.4}}, "states_at_the_fermi_level_per_eV_per_atom": 0.42, "mean_states_per_eV_per_atom_in_ranges_from_the_fermi_level": {"−1.5 to 0 eV": 0.81, "−0.3 to 0 eV": 0.96, "0 to 0.3 eV": 0.18, "0 to 1.5 eV": 0.037}, "shares_at_the_fermi_level_percent": {"O 2p": 80, "U 5f": 11, "the rest": 8}, "states_at_the_fermi_level_per_eV_per_atom_of_its_element": {"Sc 3d": 0.036, "U 6d": 0.009, "U 5f": 0.27, "O 2p": 0.51}}, "structure": {"cell": {"a": 7.982, "c": 18.169}, "sites": [["Cs", "6c", 0, 0, 0.3746], ["Sc", "3a", 0, 0, 0], ["U", "9d", 0.5, 0, 0.5], ["O", "18h", 0.1257, 0.8743, 0.9358], ["O", "18h", 0.1267, 0.8733, 0.1903]], "relaxed_in": "r²SCAN", "starting_structure": "a calculated one from the Alexandria database"}, "ground_state": {"method": "r²SCAN", "program": "our DFT code", "energy_above_hull_meV_per_atom": 51, "magnetic_order": "none"}, "notes_on_the_results": {"notes": ["Within 1.5 eV of the Fermi level the density of states, per eV and atom and averaged over about 0.1 eV, is highest (1.12) at −0.20 eV. Within 1.5 eV of the Fermi level it is lowest (0.000) at +1.25 eV.", "The remaining notes are on the crystal's structure and ground state.", "The ground state's Fermi level lies about 0.2 eV below a gap of about 2.0 eV, with 1 hole between them for every 18 atoms.", "By the formula's charges, its anions' p bands have holes, which r²SCAN tends to spread too far. A real crystal would probably trap those, on single anions or between two, and so have a gap."]}, "run_times": {"this_property": ["Our DFT code, r²SCAN single point with density of states (18 atoms, 6×6×6 k-mesh, 10×10×10 k-mesh for the density of states): 57 s on 16 vCPUs (Intel Xeon)."]}}